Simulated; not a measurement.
{"formula": "C5H4O2N4", "space_group": "P-1", "property": "band gap under pressure", "method": {"name": "r²SCAN+rVV10, from cells of slightly less and more volume with the shape and atoms relaxed, at 0 K", "program": "dft", "known_error": "In our tests of r²SCAN on nine mostly stiff crystals without moments, the gap's dE/d ln V was on average 1.0 eV from the measured one and its dE/dP 7 meV per GPa, though a soft crystal's error per GPa can be many times that."}, "notes": ["Its molecules, chains or layers are only weakly bound to one another, so the modulus, and any slope per GPa, is rough.", "The remaining notes are on the crystal's structure and ground state.", "In a crystal of molecules, the gap in r²SCAN+rVV10 was typically 35 to 45% narrower than by G₀W₀ in our tests."], "caution": "The crystal's structure or ground state is in some doubt; see the notes after the results.", "structure": {"cell": {"a": 6.669, "b": 6.678, "c": 7.33, "alpha": 98.42, "beta": 111.73, "gamma": 108.68}, "sites": [["C", "2i", 0.0543, 0.2546, 0.0174], ["C", "2i", 0.0664, 0.2453, 0.8349], ["C", "2i", 0.1531, 0.302, 0.3734], ["C", "2i", 0.251, 0.7614, 0.8685], ["C", "2i", 0.2926, 0.7972, 0.2278], ["H", "2i", 0.1311, 0.7447, 0.5607], ["H", "2i", 0.2149, 0.2645, 0.8026], ["H", "2i", 0.3841, 0.3262, 0.2476], ["H", "2i", 0.4736, 0.8159, 0.2991], ["O", "2i", 0.2948, 0.345, 0.5523], ["O", "2i", 0.4474, 0.772, 0.9038], ["N", "2i", 0.0829, 0.7372, 0.6799], ["N", "2i", 0.1517, 0.7857, 0.3151], ["N", "2i", 0.1736, 0.7724, 0.0213], ["N", "2i", 0.2118, 0.2901, 0.2149]], "relaxed_in": "r²SCAN+rVV10", "starting_structure": "a measured one from the Crystallography Open Database"}, "values": {"gap_slope_with_pressure_meV_per_GPa": -96.1, "gap_slope_with_log_volume_eV": 1.57, "least_direct_gap_slope_with_log_volume_eV": 1.3, "hydrostatic_bulk_modulus_GPa": 16.4}, "ground_state": {"method": "r²SCAN+rVV10", "program": "dft", "energy_above_hull_meV_per_atom": 135, "band_gap_eV": 3.32, "magnetic_order": "none"}, "notes_on_the_results": {"notes": ["With 2% less and more volume (steps of 0.02 in ln V), and the shape and atoms relaxed, the pressure changes by +0.36 and −0.29 GPa, which is a bulk modulus of 16.4 GPa. Each 1% of volume changes a by 0.17%, b by 0.62% and c by 0.12%, and the angles too.", "The r²SCAN+rVV10 gap changes by −31 meV when squeezed and by +32 meV when stretched, so dE/d ln V is 1.57 eV and dE/dP is −96.1 meV per GPa.", "The least direct gap changes by −24 meV when squeezed and by +28 meV when stretched, so its dE/d ln V is 1.30 eV and its dE/dP is −79.5 meV per GPa.", "The remaining notes are on the crystal's structure and ground state.", "Learned potentials relaxed some other structures of this formula and put them higher, and DFT didn't calculate them, so one may still be lower."]}, "run_times": {"this_property": ["r²SCAN+rVV10 relaxation in a fixed cell, 11 runs (30 atoms, 150 k-points): from 20 s (1 step) to 73 s (9 steps) on 16 vCPUs (Intel Xeon), summing to 8.4 min.", "r²SCAN+rVV10 single point with band energies, 3 runs (30 atoms, bands at 71 k-points): from 8 s (36 k-points) to 11 s (48 k-points) on 16 vCPUs (Intel Xeon), summing to 29 s.", "Together these used 2.4 vCPU-hours."]}}